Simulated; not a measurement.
{"formula": "SrNiCuAl5", "space_group": "Imm2", "property": "optical response and colour of a metal", "method": {"name": "r²SCAN", "program": "dft", "known_error": "In our tests on 21 metals, its reflectance near 633 nm missed the measured one by 4 percentage points in the median, but by 19 to 28 in copper, TiN and AuAl₂, and in an earlier test by 38 in VN."}, "notes": ["The spectrum is that of independent particles, without local fields or spin–orbit coupling. The free electrons' damping isn't calculated, but taken as 0.1 eV. The transitions between bands are smeared by 0.1 eV, and their lifetimes, which would smooth peaks and dips, are left out.", "A reflectance is a flat surface's at normal incidence, and the colour is that of its mirror reflection in daylight. They and ε are means over polarisations. The film is free-standing and has that mean ε, and the sunlight is AM1.5G. The sphere is far smaller than the wavelength, and a value for a range is a mean over photon energy.", "The lowest plasmon is taken as the first energy at which ε₁ rises through zero with an ε₂ under 2, or under 5 if that zero is sharp. The strongest peak of energy loss can lie far higher. Over 8 eV ε₁ often grazes zero, so the plasmon can be many eV wide, and another zero could have counted. Its energy hasn't been tested against measurement."], "values": {"unscreened_plasma_energy_of_free_electrons_eV": 5.14, "least_unscreened_plasma_energy_over_polarisations_eV": 4.6, "polarisation_of_plasmon_and_onset": "along a", "lowest_plasmon_eV": 14.27, "interband_onset_eV": null, "reflectance_percent": {"450 nm": 58, "550 nm": 59, "633 nm": 54, "650 nm": 54}, "permittivity_at_633_nm": {"ε1": 4.5, "ε2": 26}, "interband_ε2": {"0.5 eV": 34, "0.75 eV": 31, "1 eV": 23, "1.25 eV": 21, "1.5 eV": 19, "2 eV": 25, "3 eV": 19, "5 eV": 5.5}, "colour_CIELAB": {"L*": 81, "a*": -3, "b*": -1, "C*": 3}, "sunlight_absorbed_by_an_opaque_piece_percent": 40, "daylight_through_a_10_nm_film_percent": 16, "width_of_hyperbolic_range_eV": 0.0, "absorption_of_a_small_sphere_in_water_um2_per_um3": {"400 to 700 nm": 11, "700 to 1350 nm": 6.0}, "mean_interband_ε2_from_800_to_2500_nm": 26}, "structure": {"cell": {"a": 4.007, "b": 7.172, "c": 9.779}, "sites": [["Sr", "2a", 0, 0, 0], ["Ni", "2b", 0, 0.5, 0.2339], ["Cu", "2b", 0, 0.5, 0.7596], ["Al", "2b", 0, 0.5, 1.0007], ["Al", "4d", 0, 0.1826, 0.6609], ["Al", "4d", 0, 0.1915, 0.3406]], "relaxed_in": "r²SCAN", "starting_structure": "a calculated one from the Open Quantum Materials Database"}, "ground_state": {"method": "r²SCAN", "program": "dft", "energy_above_hull_meV_per_atom": 0, "magnetic_order": "none"}, "notes_on_the_results": {"notes": ["The free electrons' plasma energy is 5.14 eV (5.8 along a, 4.9 along b and 4.6 along c). The plasmon is given for light polarised along a, where the crystal conducts best. That polarisation's ε₁ first rises through zero at 1.56 eV, but with an ε₂ of 11 that is too damped to count as a plasmon. The lowest zero that is sharp, or has little loss, is the plasmon at 14.27 eV.", "Up to 8 eV, the mean ε₂ of the transitions between bands has local peaks of 41 at 0.6 eV and 27 at 2.2 eV. For light polarised along a, the ε₂ of the transitions between bands is already over 1 at 0.3 eV, the lowest energy that is looked at, so no onset is given. A clear window, in which it stays under 1 just above the plasmon, is looked for only where the plasmon lies under 5 eV.", "At 633 nm, by axis, ε is 6.9 + 19i along a, 6.5 + 24i along b and 0.12 + 35i along c. Depending on the polarisation, it reflects 48% along a, 53% along b and 62% along c, a contrast of 14 points.", "Between 0.5 and 5 eV, a small sphere of it in water absorbs with its most prominent peak at 1.50 eV, where its cross-section for each volume is 9.3 μm² per μm³ and ε is −3.5 + 10i for the polarisation that absorbs most. By 5 eV that cross-section has risen further, to 85. The sphere's plasmon needs ε₁ near −3.5 and a small ε₂.", "From 0.86 eV to 1.56 eV, ε₁ is negative for one polarisation and positive for another, and that is the widest of several such stretches. But to count as hyperbolic it has to be larger in size than ε₂ in both, and no such range is 0.05 eV wide. Within that stretch it comes nearest at 1.16 eV, where ε is −22 + 22i along a, −5.3 + 20i along b and 15 + 26i along c."]}, "run_times": {"this_property": ["r²SCAN single point with independent-particle optics (8 atoms, 540 k-points, 52 empty bands, k·p interpolation between the k-points): 14 min on 4 vCPUs (AMD EPYC)."]}}